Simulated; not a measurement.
{"formula": "Yb2FeS4", "space_group": "Fd-3m", "property": "Bader charges", "method": {"name": "r²SCAN, with Bader's analysis of the density", "program": "our DFT code", "known_error": "In our tests on over 100 crystals, our DFT code's and VASP's mean charges of an element differed by 0.01 e in the median, and by about 0.3 e at most, in perchlorates, where our DFT code's match a calculation with all the electrons."}, "notes": ["A Bader charge is not an oxidation state: in a salt it's usually smaller, and in an alloy it also counts how the atoms share the space.", "Our own script averages the atoms' charges, and gives any maximum of the density on a bond between two like atoms of a non-metal or metalloid to those atoms.", "Electrons between the atoms, as in an electride, count as an atom's unless the density has a maximum there.", "The values leave out spin–orbit coupling.", "The remaining notes are on the crystal's structure and ground state.", "r²SCAN binds trivalent Yb too weakly, by about 0.6 eV for each Yb atom beyond its usual error, and divalent YbCl₂ by 0.4, in our tests against measurement. It also puts Yb's filled 4f levels too high, which narrows the gap of a compound of divalent Yb or closes it.", "r²SCAN can give a metal moments that are too large, or that the real one lacks, and can choose the wrong order."], "caution": "The crystal's structure or ground state is in some doubt; see the notes after the results.", "values": {"mean_charges_e": {"Yb": 1.76, "Fe": 1.33, "S": -1.21}, "mean_basin_volumes_Å3": {"Yb": 14.7, "Fe": 12.9, "S": 29.2}}, "structure": {"origin_choice": 2, "cell": {"a": 10.84}, "sites": [["Yb", "16c", 0, 0, 0], ["Fe", "8b", 0.375, 0.375, 0.375], ["S", "32e", 0.2515, 0.2515, 0.2515]], "relaxed_in": "r²SCAN", "starting_structure": "a measured one from the Crystallography Open Database"}, "ground_state": {"method": "r²SCAN", "program": "our DFT code", "energy_above_hull_meV_per_atom": 46, "magnetic_order": "ferromagnetic"}, "notes_on_the_results": {"notes": ["The remaining notes are on the crystal's structure and ground state.", "With an open 4f shell on Yb, the crystal may really have a gap: in our tests r²SCAN left none in NaYbS₂, to which HSE06 gave 2.2 eV.", "Spin–orbit coupling takes the ground state's density of states at the Fermi level from 1.01 to 1.45 per eV per atom. So large a change may come from a sharp peak, and is then unreliable."]}, "run_times": {"this_property": ["Our DFT code, r²SCAN single point with Bader charges (14 atoms, 7×7×7 k-mesh, spin-polarised): 29 s on 16 vCPUs (AMD EPYC)."]}}